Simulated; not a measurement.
{"formula": "Li3PaNp3S8", "space_group": "R-3m", "property": "magnetic ground state among collinear orders", "method": {"name": "r²SCAN", "program": "dft", "known_error": "On compounds of Ce, Yb and the actinides in our tests, it told rightly whether a magnet has a net moment or is an antiferromagnet in 29 of 41, and gave moments to 30 of 43 that have no magnetic order."}, "notes": ["The moments are spins alone, and a site's is that within a sphere whose radius is about 0.4 of its atom's shortest bond.", "A label such as S1 counts that element's sites, in the structure's order.", "Few compounds of Pa have been made, so a missing competing phase is likelier than usual.", "A partly filled 5f shell has several states in r²SCAN, and a calculation can end in one that is up to 0.1 eV per atom above the lowest, with another gap and another ranking of the magnetic orders.", "The moments on protactinium and neptunium are the spins alone, without the orbital moment, which opposes the spin and is usually as large or larger. The real moments on protactinium and neptunium, and their order, may be quite different, or they may vanish.", "The fillings of the 5f orbitals in these states weren't compared, so some of the difference between them may not be a coupling of the spins.", "r²SCAN puts the filled 5f levels of protactinium and neptunium too high and the empty ones too low, so the real gap may be much wider than r²SCAN's."], "caution": "Some of these results are doubtful; see the notes after them.", "structure": {"cell": {"a": 8.13, "c": 18.365}, "sites": [["Li", "9d", 0.5, 0, 0.5], ["Pa", "3a", 0, 0, 0], ["Np", "9e", 0.5, 0, 0], ["S", "6c", 0, 0, 0.2501], ["S", "18h", 0.1612, 0.8388, 0.0823]], "relaxed_in": "r²SCAN", "starting_structure": "a calculated one from the Alexandria database"}, "values": {"magnetic_order": "antiferromagnetic", "kind_of_order_is_decided_in_this_method": false, "net_moment_μB_per_formula_unit": 0.0, "site_moments_μB": {"Pa": [0.82, -0.82], "Np": [3.63, -3.63], "S1": [0.05, -0.05]}, "list_of_orders": [{"order": "the ground state's order (spins opposed in all of the Np–Pa pairs at 4.04 Å and none at 6.58 Å)", "energy_meV_per_magnetic_atom": -111}, {"order": "spins opposed in 1/3 of the Np–Pa pairs at 4.04 Å and 1/3 at 6.58 Å", "energy_meV_per_magnetic_atom": -110}, {"order": "spins opposed in 1/3 of the Np–Pa pairs at 4.04 Å and 2/3 at 6.58 Å", "energy_meV_per_magnetic_atom": -110}, {"order": "Np opposed to Pa (spins opposed in all of the Np–Pa pairs at 4.04 Å and all at 6.58 Å)", "energy_meV_per_magnetic_atom": -110}, {"order": "parallel spins", "energy_meV_per_magnetic_atom": 0}]}, "ground_state": {"method": "r²SCAN", "program": "dft", "energy_above_hull_meV_per_atom": 48}, "notes_on_the_results": {"notes": ["By their coarse meshes of k-points, the list's energies can be several meV off.", "The magnetic order is undecided, since the lowest states are too close to rank with confidence. One of them has a net moment of 5.0 μB per formula unit, and the values are for another. Spins are opposed in all of the Np–Pa pairs at 4.07 Å.", "This is the lowest state found from 12 collinear starts. The list's distances and energies, per Pa or Np atom, are from rougher runs with fewer k-points, on the structure relaxed from parallel spins. With the two compared states relaxed and with the full k-points, this state lies 113 meV per Pa or Np atom below parallel spins. The gap depends on the order: in r²SCAN and on the same k-points, another state, with a net moment of 5.0 μB per formula unit, has a gap that is 0.11 eV narrower. The list leaves out further states, from −108 up.", "Its bands and formation energy have no values with spin–orbit coupling, since the further runs for that didn't find the crystal's magnetic state again.", "The sizes of their spin moments in μB with the coupling, and in brackets without it, are: Pa 0.80 (0.76), Np 3.49 (3.65)."]}}